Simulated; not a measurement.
{"formula": "CoPt6Zn", "space_group": "P4/mmm", "property": "magnetocrystalline anisotropy and orbital moments", "method": {"name": "r²SCAN with spin–orbit coupling, in the projected form, by second variation, summed by tetrahedra", "program": "dft", "known_error": "On 20 ferromagnetic metals in our tests, given their measured structures and orders, it had the measured easy direction for 16 and the anisotropy constant within a factor of two for 10, but another order can reverse its sign. r²SCAN has no unique form for spins that can tilt. On 60 random magnets with small cells, in the DFT code but with smearing, older PAW data and coarser k-meshes, the spin–orbit part in its multicollinear form, which we trust less, differed from the projected form's by a median of 21%, and had the other sign for 6. In the projected form, second variation came within 10% of self-consistent runs for 56 of the 58 of those that had both."}, "notes": ["The anisotropy field is 2K/M, the magnetic hardness is √(K/μ₀M²), and the bound on the energy product is for a coercivity as large as that field.", "With so heavy an element, second variation can be a third off a self-consistent result.", "The anisotropy is for 0 K, and includes the dipolar energy. We haven't tested the orbital moments against measurements.", "An element's sites are numbered as they come in the structure.", "The remaining notes are on the crystal's structure and ground state.", "r²SCAN can give a metal moments that are too large, or that the real one lacks, and can choose the wrong order."], "caution": "The crystal's structure or ground state is in some doubt; see the notes after the results.", "structure": {"cell": {"a": 3.878, "c": 7.775}, "sites": [["Co", "1a", 0, 0, 0], ["Pt", "1c", 0.5, 0.5, 0], ["Pt", "1d", 0.5, 0.5, 0.5], ["Pt", "4i", 0, 0.5, 0.2468], ["Zn", "1b", 0, 0, 0.5]], "relaxed_in": "r²SCAN", "starting_structure": "a calculated one from the Alexandria database"}, "values": {"anisotropy_constant_MJ_per_m3": 3.07, "anisotropy_energy_meV_per_magnetic_atom": 2.2, "easy_axis": "c", "direction_is_clear_of_the_k_point_error": true, "anisotropy_field_T": 25, "magnetic_hardness_parameter": 6.43, "bound_on_the_energy_product_kJ_per_m3": 19, "spin_magnetisation_T": 0.31, "orbital_moments_μB": {"spins along c": {"Co": 0.033, "Pt1": 0.081, "Pt2": 0.024, "Pt3": 0.022}, "spins along a": {"Co": 0.047, "Pt1": 0.038, "Pt2": 0.025, "Pt3": 0.023}}}, "ground_state": {"method": "r²SCAN", "program": "dft", "energy_above_hull_meV_per_atom": 0, "magnetic_order": "ferromagnetic", "kind_of_order_is_decided_in_this_method": false}, "notes_on_the_results": {"notes": ["Spin–orbit coupling is added to the collinear state by second variation. In r²SCAN the spin moments within atomic spheres are Co 2.32, Pt1 0.19, Pt2 0.10, Pt3 0.16 μB.", "The easy axis is c. Spins at right angles to it, along a, cost 2.24 meV per magnetic atom more, so K = 3.07 MJ/m³, to within about 0.10 from the k-points and how they are summed.", "In meV per magnetic atom, the energy along a less that along c is made of +2.24 from spin–orbit coupling in second variation with smearing, +0.01 from removing the smearing and −0.02 from the dipolar fields between the atoms (without a sample's shape). Half the change in each element's spin–orbit energy is Co −0.29, Pt +2.27, Zn −0.01. That splits what two elements cause together equally between them, and would add up to the first part if second order were exact.", "Orbital moments are means over a site's atoms, projected on orthogonalised (Löwdin) atomic orbitals, in second variation, and positive where parallel to the atom's spin.", "The dipolar part is summed over the spin density of the run without spin–orbit coupling. It leaves out each atom's field on itself, taking an atom to be all the points that lie nearest to it.", "In its projected form, r²SCAN sees the spin density only along the direction that is being tested, so a tilt of the spins away from that direction has no exchange field.", "The finest k-mesh has 11,664 points. The directions' energies are summed on it by tetrahedra, which have no smearing but converge more slowly with the k-mesh. The density, the spin and orbital moments and the elements' shares have a Gaussian smearing of 0.1 eV. The PAW data and the cutoff, of 627 eV, are the defaults of the DFT code.", "The remaining notes are on the crystal's structure and ground state.", "The magnetic order is undecided, since the lowest states are too close to rank with confidence."]}, "run_times": {"this_property": ["r²SCAN single point (8 atoms, 432 k-points, spin-polarised): 25 s on 4 vCPUs (Intel Xeon).", "NumPy and SciPy, dipolar sum over the spin density: 2 s on 4 vCPUs (Intel Xeon).", "r²SCAN single point with force-theorem magnetic anisotropy, continued from the converged state, 2 runs (8 atoms, 432 k-points, spin-polarised): 2.6 min (3,456-point k-mesh for the non-self-consistent bands) and 5.6 min (11,664-point k-mesh for the non-self-consistent bands) on 4 vCPUs (Intel Xeon).", "Together these used 35 vCPU-minutes."]}}